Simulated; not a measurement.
{"formula": "Ag5Zn6Al", "space_group": "C2/m", "property": "Bader charges", "method": {"name": "r²SCAN, with Bader's analysis of the density", "program": "our DFT code", "known_error": "In our tests on over 100 crystals, our DFT code's and VASP's mean charges of an element differed by 0.01 e in the median, and by about 0.3 e at most, in perchlorates, where our DFT code's match a calculation with all the electrons."}, "notes": ["Sites are numbered by element in the order of the structure's list, and are given only where an element's atoms differ by 0.05 e or more.", "A Bader charge is not an oxidation state: in a salt it's usually smaller, and in an alloy it also counts how the atoms share the space.", "Our own script averages the atoms' charges, and gives any maximum of the density on a bond between two like atoms of a non-metal or metalloid to those atoms.", "Electrons between the atoms, as in an electride, count as an atom's unless the density has a maximum there."], "structure": {"cell": {"a": 9.125, "b": 8.486, "c": 4.895, "beta": 100.45}, "sites": [["Ag", "2a", 0, 0, 0], ["Ag", "4g", 0, 0.338, 0], ["Ag", "4h", 0, 0.1728, 0.5], ["Zn", "4i", 0.2471, 0, 0.7347], ["Zn", "8j", 0.2501, 0.3355, 0.7549], ["Al", "2d", 0, 0.5, 0.5]], "relaxed_in": "r²SCAN", "starting_structure": "a calculated one from the Alexandria database"}, "values": {"mean_charges_e": {"Ag": -0.3, "Zn": 0.09, "Al": 0.95}, "charges_of_unlike_sites_e": {"Ag1": -0.17, "Ag2": -0.38, "Ag3": -0.29}, "mean_basin_volumes_Å3": {"Ag": 17.6, "Zn": 14.5, "Al": 11.6}}, "ground_state": {"method": "r²SCAN", "program": "our DFT code", "energy_above_hull_meV_per_atom": 42, "magnetic_order": "none"}, "run_times": {"this_property": ["Our DFT code, r²SCAN single point with Bader charges (12 atoms, 500 k-points): 20 s on 16 vCPUs (AMD EPYC)."]}}